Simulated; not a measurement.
{"formula": "MnIn2F5", "space_group": "Pbcn", "property": "magnetic ground state among collinear orders", "method": {"name": "r²SCAN+U (U = 1.7 eV on Mn)", "program": "dft", "known_error": "On oxides and halides with a U in our tests, it told rightly whether a magnet has a net moment or is an antiferromagnet in 158 of 184, missed measured ordered moments by 0.3 μB on average, and gave an order to 10 of 11 that really have none. Its competing phases and elements may have used any of our builds. Put on one zero, their energies agreed within 0.13 meV per atom in nine of ten, but about one magnetic run in fifty ended in another state."}, "notes": ["The moments are spins alone, and a site's is that within a sphere whose radius is about 0.4 of its atom's shortest bond.", "A label such as F2 counts that element's sites, in the structure's order."], "caution": "Some of these results are doubtful; see the notes after them.", "structure": {"cell": {"a": 8.068, "b": 11.446, "c": 5.906}, "sites": [["Mn", "4c", 0, 0.0625, 0.25], ["In", "8d", 0.112, 0.3478, 0.5504], ["F", "4c", 0, 0.4327, 0.25], ["F", "8d", 0.1448, 0.0576, 0.9462], ["F", "8d", 0.1687, 0.1983, 0.3249]], "relaxed_in": "r²SCAN+U (U = 1.7 eV on Mn)", "starting_structure": "a calculated one from the Alexandria database"}, "values": {"magnetic_order": "antiferromagnetic", "kind_of_order_is_decided_in_this_method": false, "net_moment_μB_per_formula_unit": 0.0, "site_moments_μB": {"Mn": [4.26, -4.26], "In": [0.05, -0.05], "F2": [0.03, -0.03], "F3": 0.0}, "list_of_orders": [{"order": "the ground state's order (spins opposed in half of the Mn–Mn pairs at 3.28 Å, half at 6.59 Å and half at 7.00 Å)", "energy_meV_per_magnetic_atom": -2.2}, {"order": "spins opposed in half of the Mn–Mn pairs at 3.28 Å, half at 6.59 Å and none at 7.00 Å", "energy_meV_per_magnetic_atom": -1.3}, {"order": "spins opposed in half of the Mn–Mn pairs at 3.28 Å, half at 6.59 Å and all at 7.00 Å", "energy_meV_per_magnetic_atom": -0.7}, {"order": "spins opposed in none of the Mn–Mn pairs at 3.28 Å, all at 6.59 Å and all at 7.00 Å", "energy_meV_per_magnetic_atom": 0.0}, {"order": "parallel spins", "energy_meV_per_magnetic_atom": 0}, {"order": "spins opposed in all of the Mn–Mn pairs at 3.28 Å, half at 6.59 Å and half at 7.00 Å", "energy_meV_per_magnetic_atom": 2.1}]}, "ground_state": {"method": "r²SCAN+U", "program": "dft", "energy_above_hull_meV_per_atom": 130}, "notes_on_the_results": {"notes": ["By their coarse meshes of k-points, the list's energies can be several meV off.", "The magnetic order is undecided, since the lowest states are too close to rank with confidence. One of them has a net moment of 4.9 μB per formula unit, and the values are for another. Spins are opposed in half of the Mn–Mn pairs at 3.28 Å.", "This is the lowest state found from ten collinear starts. The list's distances and energies, per Mn, are from rougher runs with fewer k-points, on the structure relaxed from parallel spins. With the full k-points, and relaxed only where that promised a gain, this state lies 2.8 meV per Mn below parallel spins. Relaxing this order promised next to no gain, so its structure is the one to which the parallel start relaxed. The list leaves out further states, from +0.3 up.", "The electrons with a U may settle in several states, and this is the lowest that a search found in this cell.", "The ground state's Fermi level lies about 0.4 eV above a gap of about 2.0 eV, with 8 electrons between them for every 64 atoms, and about 1.0 eV below a gap of about 0.4 eV, with 8 holes between them for every 64 atoms.", "The crystal comes out as a metal with its U, which suits insulators: a U favours moments, and an order of charges or orbitals that would open a gap can be missed."]}}